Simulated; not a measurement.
{"formula": "La3FeO6", "space_group": "Cmc2_1", "property": "phonon spectrum", "method": {"name": "harmonic phonons by finite displacements in r²SCAN+U", "program": "The DFT code for the forces and phonopy 4.13 for the interpolation, with our own scripts for the force constants and sums", "known_error": "In our tests of r²SCAN on magnetic insulators, mostly with a U, the highest optical frequency at Γ, without any longitudinal shift, was typically 1% from the measured one and at worst 35% (17 crystals), and the entropy, which lacks the spins' part, up to 22% too low (4)."}, "notes": ["The force constants are from frozen waves at 6 distinct wavevectors, on a superlattice that is at least 11 Å across.", "The LO–TO splitting is from Born charges and ε∞ found by perturbation theory with PBEsol+U, on the crystal as relaxed in PBEsol+U, with a U of 3.5 eV on Fe, so the longitudinal modes and the highest frequency are less sure than the rest.", "The sums over the modes are given whether or not the crystal survives to each temperature, and leave out anharmonicity, thermal expansion and the spins' part.", "An instability between the calculated wavevectors could be missed, as could a weak one to a uniform strain.", "The Debye temperature is that of a Debye spectrum with the same mean frequency, and can lie far from the usual one, which rests on the sound waves.", "The dispersion's lines are in the reciprocal axes of the conventional cell, and run from Γ up to the wave that doubles the primitive cell. A point with * is interpolated, which is least sure for the lowest branches, and can make a real mode imaginary. At ζ = 0 the longitudinal modes have their shift for that direction.", "Wavevectors q are in the reciprocal axes of the conventional cell. After ≡ comes the shortest equivalent one.", "The remaining notes are on the crystal's structure and ground state.", "In our tests on oxides, the gap in r²SCAN with a U missed measured ones by 0.5 eV on average, and was about as often too wide as too narrow.", "r²SCAN+U can choose the wrong magnetic order, or give one to a crystal that really has none."], "structure": {"cell": {"a": 9.403, "b": 11.831, "c": 5.713}, "sites": [["La", "4a", 0, 0.1053, 0], ["La", "8b", 0.1937, 0.393, 0.0375], ["Fe", "4a", 0, 0.3083, 0.573], ["O", "4a", 0, 0.2855, 0.2449], ["O", "4a", 0, 0.455, 0.7059], ["O", "8b", 0.1521, 0.2397, 0.7397], ["O", "8b", 0.1594, 0.0116, 0.2713]], "relaxed_in": "r²SCAN+U (U = 2.5 eV on Fe)", "starting_structure": "a calculated one from the Materials Project"}, "values": {"has_imaginary_modes": false, "highest_frequency_cm-1": 642, "optical_frequencies_at_gamma_cm-1": [67, 95, 103, 105, 110, 112, 122, 125, 129, 129, 140, 149, 155, 157, 159, 171, 176, 184, 192, 197, 213, 216, 229, 229, 240, 265, 270, 273, 276, 281, 287, 289, 291, 296, 297, 298, 300, 327, 338, 340, 353, 355, 355, 381, 453, 476, 477, 491, 500, 522, 523, 531, 554, 563, 574, 618, 638], "frequencies_at_zone_boundary_cm-1": {"q = (1, 0, 0) ≡ (0, 1, 0)": [50, 62, 64, 83, 94, 96, 97, 107, 111, 118, 120, 122, 141, 151, 151, 157, 167, 167, 173, 180, 182, 183, 199, 201, 203, 208, 223, 246, 263, 264, 269, 272, 288, 296, 296, 296, 305, 314, 320, 325, 325, 332, 341, 353, 363, 387, 422, 431, 454, 488, 498, 516, 529, 533, 554, 570, 580, 581, 627, 642], "q = (1/2, 1/2, 0)": [55, 61, 61, 68, 85, 100, 106, 119, 119, 121, 122, 127, 131, 134, 140, 152, 160, 165, 178, 179, 184, 196, 202, 208, 216, 222, 228, 251, 263, 272, 272, 276, 277, 286, 287, 294, 296, 304, 315, 318, 336, 339, 346, 361, 361, 374, 432, 435, 462, 484, 500, 509, 525, 542, 546, 548, 588, 592, 630, 634], "q = (0, 0, 1/2)": [60, 60, 74, 74, 83, 83, 99, 99, 114, 114, 121, 121, 141, 141, 153, 153, 172, 172, 182, 182, 186, 186, 199, 199, 219, 219, 239, 239, 243, 243, 268, 268, 288, 288, 307, 307, 309, 309, 328, 328, 353, 353, 365, 365, 367, 367, 446, 446, 459, 459, 475, 475, 529, 529, 542, 542, 610, 610, 629, 629], "q = (1, 0, 1/2)": [67, 67, 83, 83, 95, 95, 109, 109, 110, 110, 131, 131, 151, 151, 155, 155, 163, 163, 167, 167, 190, 190, 202, 202, 203, 203, 238, 238, 251, 251, 283, 283, 297, 297, 303, 303, 313, 313, 332, 332, 345, 345, 366, 366, 367, 367, 430, 430, 451, 451, 479, 479, 544, 544, 545, 545, 598, 598, 630, 630], "q = (1/2, 1/2, 1/2)": [69, 69, 83, 83, 93, 93, 103, 103, 116, 116, 122, 122, 139, 139, 159, 159, 167, 167, 175, 175, 187, 187, 202, 202, 216, 216, 237, 237, 253, 253, 276, 276, 294, 294, 299, 299, 316, 316, 327, 327, 344, 344, 361, 361, 374, 374, 434, 434, 461, 461, 482, 482, 524, 524, 551, 551, 603, 603, 629, 629]}, "dispersion_cm-1": {"(ζ, 0, 0)": {"ζ = 0": [0, 0, 0, 67, 95, 103, 105, 110, 111, 122, 125, 129, 129, 140, 155, 157, 159, 171, 173, 175, 184, 197, 197, 213, 218, 229, 229, 240, 265, 273, 273, 281, 285, 287, 289, 296, 296, 297, 300, 327, 334, 338, 353, 355, 355, 381, 420, 453, 476, 477, 491, 500, 522, 523, 554, 563, 574, 602, 618, 638], "ζ = 1/2*": [41, 45, 79, 85, 87, 90, 94, 108, 119, 122, 125, 128, 135, 141, 150, 154, 163, 163, 167, 178, 183, 190, 208, 209, 214, 216, 233, 251, 262, 270, 276, 276, 281, 282, 290, 297, 300, 306, 307, 325, 338, 339, 344, 349, 361, 391, 423, 440, 456, 489, 495, 510, 522, 540, 548, 556, 579, 595, 631, 634], "ζ = 1": [50, 62, 64, 83, 94, 96, 97, 107, 111, 118, 120, 122, 141, 151, 151, 157, 167, 167, 173, 180, 182, 183, 199, 201, 203, 208, 223, 246, 263, 264, 269, 272, 288, 296, 296, 296, 305, 314, 320, 325, 325, 332, 341, 353, 363, 387, 422, 431, 454, 488, 498, 516, 529, 533, 554, 570, 580, 581, 627, 642]}, "(0, ζ, 0)": {"ζ = 0": [0, 0, 0, 67, 95, 103, 107, 110, 111, 122, 125, 129, 129, 140, 149, 155, 158, 159, 175, 182, 192, 197, 198, 213, 216, 229, 229, 240, 265, 270, 273, 276, 287, 289, 291, 291, 297, 298, 300, 327, 338, 340, 353, 355, 355, 368, 422, 453, 477, 482, 491, 500, 523, 531, 554, 563, 570, 597, 618, 639], "ζ = 1/2*": [34, 38, 63, 77, 91, 99, 103, 107, 109, 118, 122, 129, 131, 137, 145, 154, 166, 170, 175, 181, 188, 191, 199, 207, 214, 215, 229, 241, 265, 266, 272, 273, 283, 292, 293, 296, 301, 308, 309, 321, 331, 334, 350, 355, 365, 375, 426, 436, 465, 483, 497, 512, 528, 534, 547, 568, 575, 592, 623, 641], "ζ = 1": [50, 62, 64, 83, 94, 96, 97, 107, 111, 118, 120, 122, 141, 151, 151, 157, 167, 167, 173, 180, 182, 183, 199, 201, 203, 208, 223, 246, 263, 264, 269, 272, 288, 296, 296, 296, 305, 314, 320, 325, 325, 332, 341, 353, 363, 387, 422, 431, 454, 488, 498, 516, 529, 533, 554, 570, 580, 581, 627, 642]}, "(0, 0, ζ)": {"ζ = 0": [0, 0, 0, 67, 95, 103, 105, 110, 112, 122, 125, 129, 129, 140, 149, 157, 159, 171, 172, 176, 184, 192, 197, 216, 219, 229, 229, 240, 270, 273, 274, 276, 281, 287, 289, 291, 296, 298, 300, 327, 328, 340, 347, 353, 355, 381, 437, 453, 476, 477, 492, 500, 522, 531, 539, 563, 574, 616, 623, 638], "ζ = 1/4*": [36, 39, 69, 86, 88, 97, 97, 99, 111, 114, 121, 124, 127, 143, 145, 154, 168, 170, 172, 189, 192, 197, 202, 207, 208, 218, 232, 239, 258, 261, 269, 278, 285, 292, 297, 297, 303, 304, 316, 328, 336, 348, 356, 358, 361, 370, 443, 447, 467, 470, 485, 488, 524, 533, 536, 556, 590, 617, 624, 636], "ζ = 1/2": [60, 60, 74, 74, 83, 83, 99, 99, 114, 114, 121, 121, 141, 141, 153, 153, 172, 172, 182, 182, 186, 186, 199, 199, 219, 219, 239, 239, 243, 243, 268, 268, 288, 288, 307, 307, 309, 309, 328, 328, 353, 353, 365, 365, 367, 367, 446, 446, 459, 459, 475, 475, 529, 529, 542, 542, 610, 610, 629, 629]}}, "density_of_states": {"bin_width_cm-1": 40, "percent_of_modes": [0, 5, 11, 10, 11, 8, 7, 12, 8, 4, 3, 4, 3, 6, 2, 4, 0]}, "mean_frequency_cm-1": 285, "mean_frequency_by_element_cm-1": {"La": 138, "Fe": 271, "O": 362}, "debye_temperature_of_the_mean_frequency_K": 548, "widest_gap_cm-1": 28, "branch_groups": [{"branches": 46, "range_cm-1": [0, 392], "kinetic_energy_percent": {"O": 51, "La": 39, "Fe": 10}}, {"branches": 14, "range_cm-1": [420, 642], "kinetic_energy_percent": {"O": 89}}], "zero_point_energy_meV_per_atom": 53.1, "vibrational_free_energy_meV_per_atom": {"50 K": 53, "100 K": 51, "200 K": 39, "298 K": 18, "600 K": -83, "1000 K": -274}, "vibrational_entropy_J_per_K_mol_atoms": {"50 K": 1.8, "100 K": 6.5, "200 K": 16.1, "298 K": 23.8, "600 K": 39.5, "1000 K": 51.9}, "isochoric_heat_capacity_J_per_K_mol_atoms": {"50 K": 4.0, "100 K": 10.1, "200 K": 17.5, "298 K": 20.8, "600 K": 23.7, "1000 K": 24.5}, "isochoric_specific_heat_at_298_K_J_per_g_K": 0.366, "mean_on_site_force_constant_N_per_m": {"La": 195, "Fe": 327, "O": 142}, "rms_displacement_along_one_axis_at_298_K_Å": {"La": 0.073, "Fe": 0.074, "O": 0.09}, "rms_displacement_along_one_axis_at_0_K_Å": {"La": 0.033, "Fe": 0.04, "O": 0.06}, "rms_displacement_by_axis_at_298_K_Å": {"La": {"a": 0.073, "b": 0.075, "c": 0.071}, "Fe": {"a": 0.082, "b": 0.075, "c": 0.064}, "O": {"a": 0.094, "b": 0.089, "c": 0.086}}}, "ground_state": {"method": "r²SCAN+U", "program": "dft", "energy_above_hull_meV_per_atom": 10, "magnetic_order": "ferromagnetic"}, "notes_on_the_results": {"notes": ["The optical frequencies at Γ are without the shift of the longitudinal modes, which takes none above the highest.", "The zone's boundary is listed only where a wave doubles the cell. The softest mode there has 81% of its kinetic energy on La and 10% on O. La moves furthest.", "The forces are those of its calculated ferromagnetic order at 0 K."]}, "run_times": {"this_property": ["r²SCAN+U single point (20 atoms, 64 k-points, spin-polarised): 80 s on 4 vCPUs (AMD EPYC).", "r²SCAN+U single point, 145 runs (spin-polarised): from 26 s (20 atoms, 64 k-points) to 2.0 min (40 atoms, 32 k-points) on 16 vCPUs (AMD EPYC), summing to 2.6 h.", "PBEsol+U single point, 2 runs (20 atoms, spin-polarised): 24 s (32 k-points) and 59 s (120 k-points) on 4 vCPUs (AMD EPYC).", "PBEsol+U relaxation (20 atoms, 32 k-points, spin-polarised, 6 steps): 13 s on 16 vCPUs (AMD EPYC).", "PBEsol+U single point with band energies, 3 runs (20 atoms, 120 k-points, spin-polarised): from 18 s (bands at 6 k-points) to 38 s (bands at 58 k-points) on 16 vCPUs (AMD EPYC), summing to 88 s.", "PBEsol+U DFPT permittivity and Born charges with their ground state (20 atoms, 32 k-points, 128-point k-mesh for the field's response in a reduced basis, spin-polarised): 5.6 min on 16 vCPUs (AMD EPYC).", "phonopy, phonon spectrum and thermal properties from given force constants (20 atoms): 7 s on 4 vCPUs (Intel Xeon).", "phonopy, phonon density of states from given force constants (20 atoms): 2 s on 4 vCPUs (Intel Xeon).", "phonopy, phonon dispersion from given force constants (20 atoms): 2 s on 4 vCPUs (Intel Xeon).", "Together these used 44 vCPU-hours."]}}